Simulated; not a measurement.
{"material": "amorphous Ta₈₃Hf₁₁Ti₆ oxide", "nominal_atomic_percent": {"Hf": 3.22, "O": 70.72, "Ta": 24.3, "Ti": 1.76}, "how_its_cells_were_made": "The learned potential PET-MAD-S 1.6 cooled 6 melts of about 99 atoms (starting temperature 4300 to 4400 K) at 94 to 98 K/ps, with its pressure corrected to DFT's, to 45% of their starting temperature, and then to 300 K in a few ps. VASP, in r²SCAN+rVV10 without spin, then relaxed each glass's atoms and volume at 0 K. Springs kept the hot anions from pairing. So fast a quench leaves more disorder than a real glass has, and the composition may really crystallise or unmix.", "cell": "Number 3 of 6. One cell's values scatter about the glass's.", "atoms_in_the_cell": {"Hf": 4, "O": 70, "Ta": 24, "Ti": 1}, "structure": {"method": "A learned potential's quench, last relaxed in r²SCAN+rVV10 by our DFT code.", "cubic_cell_side_angstrom": 11.262, "positions_angstrom": {"Hf": [[3.98, 6.73, 9.52], [10.85, 8.3, 2.08], [6.84, 3.13, 7.58], [8.82, 10.5, 3.18]], "O": [[7.51, 8.91, 3.52], [3.07, 7.86, 4.54], [1.02, 2.4, 4.55], [10.59, 9.25, 6.95], [10.25, 3.44, 2.03], [9.63, 0.71, 1.7], [10.52, 9.58, 3.49], [4.5, 5.19, 4.46], [6.68, 4.1, 9.47], [4.27, 9.54, 6.43], [10.74, 6.71, 7.91], [1.0, 7.06, 3.02], [3.87, 6.96, 7.4], [1.05, 0.8, 2.26], [10.9, 4.17, 6.95], [5.55, 7.44, 5.57], [7.9, 7.32, 10.98], [1.29, 9.57, 8.74], [1.42, 8.95, 1.41], [9.04, 9.21, 1.47], [8.88, 0.06, 7.8], [1.74, 9.9, 5.47], [2.08, 5.54, 5.76], [2.33, 0.41, 7.45], [1.14, 2.56, 0.36], [11.05, 0.66, 6.46], [7.18, 0.89, 2.79], [4.04, 1.46, 2.29], [0.1, 4.82, 4.17], [1.24, 5.14, 1.02], [2.29, 2.64, 9.41], [2.82, 5.18, 9.37], [9.95, 6.46, 2.02], [7.4, 8.46, 6.72], [9.94, 2.07, 10.62], [0.48, 10.94, 10.99], [8.87, 4.87, 10.44], [6.3, 10.55, 10.79], [3.16, 10.2, 10.97], [10.89, 8.3, 11.01], [7.1, 6.07, 3.88], [8.67, 8.89, 8.93], [9.45, 1.3, 4.09], [3.73, 6.61, 1.99], [2.36, 3.1, 6.69], [5.57, 2.52, 4.59], [8.49, 10.5, 5.22], [6.03, 6.93, 8.54], [2.67, 3.64, 3.02], [8.91, 10.69, 10.61], [3.21, 0.71, 4.59], [0.16, 4.62, 9.77], [4.33, 0.83, 9.21], [7.31, 1.6, 9.34], [7.78, 1.93, 6.31], [6.65, 4.57, 6.2], [3.57, 4.03, 0.37], [2.48, 7.62, 10.54], [5.62, 4.15, 2.4], [4.95, 2.63, 7.49], [4.37, 8.77, 9.05], [7.77, 2.77, 0.88], [7.98, 3.55, 3.74], [5.4, 6.12, 10.8], [8.9, 3.43, 8.34], [9.15, 7.24, 5.51], [3.41, 9.66, 2.96], [6.19, 10.19, 8.26], [5.37, 10.68, 4.39], [8.42, 6.18, 8.31]], "Ta": [[5.41, 1.03, 3.5], [3.92, 4.66, 2.03], [5.52, 8.5, 7.35], [9.17, 0.75, 5.97], [1.55, 9.24, 10.56], [8.35, 3.0, 10.36], [1.84, 4.1, 10.59], [11.17, 5.12, 2.35], [9.37, 7.9, 7.33], [8.72, 2.35, 2.53], [0.99, 3.97, 5.7], [7.07, 5.98, 9.86], [4.71, 10.46, 9.9], [3.24, 1.98, 7.97], [6.34, 4.35, 4.36], [11.2, 1.17, 0.62], [7.73, 10.99, 9.18], [0.9, 10.47, 6.98], [2.62, 7.98, 2.6], [9.08, 8.78, 10.87], [7.41, 7.65, 4.83], [10.05, 4.98, 8.55], [3.69, 6.46, 5.59], [2.26, 1.73, 3.29]], "Ti": [[3.56, 10.1, 4.79]]}}, "density": {"method": "The volume that VASP's r²SCAN+rVV10 gave after the learned potential's quench.", "known_error": "It was 4% from the measured density (root mean square) in 45 oxide glasses and dense films.", "g_per_cm3": 7.24}, "thermal_conductivity": {"method": "Calculated by the harmonic theory of Allen and Feldman, in r²SCAN+rVV10 without spin, by our plane-wave PAW DFT code. That relaxed the cell's atoms again at its volume, to 0.003 eV/Å, and found its force constants by perturbation theory, at 500 eV and Γ. They were interpolated to 4×4×4 wavevectors, with the long-ranged forces of the Born charges. A mode's diffusivity sums its couplings to the others by the heat flux, and we gave that sum's delta function a Gaussian's standard deviation of 1.1 meV, which is four spacings of the lower half of the modes. The modes have Bose–Einstein statistics, and the structure is frozen at every temperature. Anharmonicity, the long free paths of sound waves, any electrons' heat and a film's interfaces are left out.", "known_error": "It usually reads low, and it failed its check on films. For about 55 bulk oxide glasses at room temperature, it gave a median 0.8 of the measured value, and 0.65 to 1.1 for eight in ten. About a quarter of those were measured as diffusivities, which we multiplied by our own heat capacities. For 19 oxide and nitride films the median was 0.8 too, but that range was 0.5 to 1.6, and it predicted the changes between one laboratory's films no better than assuming none. In–Zn and In–Ga–Zn oxides read 0.45 to 0.75, and no oxide of Hf or Zr could be checked. Other temperatures are nearly unchecked, and the cold values can be much lower still, as Si₃N₄'s was at 100 K.", "at_300_k_w_per_m_k": 0.63, "along_x_y_and_z_at_300_k_w_per_m_k": [0.648, 0.653, 0.59], "by_temperature_w_per_m_k": {"100 K": 0.351, "150 K": 0.46, "200 K": 0.536, "250 K": 0.59, "300 K": 0.63, "400 K": 0.682, "500 K": 0.712, "600 K": 0.731}}, "dielectric_response": {"method": "Perturbation theory in r²SCAN+rVV10 by our DFT code, on a shifted 2×2×2 mesh, with the ions' part from the harmonic modes at Γ. One soft mode can dominate that part in a cell.", "known_error": "These weren't themselves checked against measurements. In 356 oxide cells both constants were a median 2% above those of a method in VASP, whose static constant erred by about 25% against measured oxides. That one was 1.6 to 1.8 times too high for five of nine films with much La or Zr, and only 0.4 to 0.6 of the four highest measured constants, those of Nb₂O₅, SrTa₂O₆, LaLuO₃ and a bismuth borate.", "electronic_dielectric_constant": 4.1, "static_dielectric_constant": 17.0, "mean_born_charges_e": {"Hf": 5.15, "O": -2.45, "Ta": 6.06, "Ti": 5.65}}, "run_times": ["r²SCAN+rVV10 relaxation, perturbation theory with a field and Allen–Feldman sums in our DFT code (99 atoms): 677 s on 16 vCPUs (AMD EPYC)."]}